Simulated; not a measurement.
{"material": "amorphous Al₂O₃", "defect": "La in place of Al", "method": "These results are calculated by density functional theory, in the hybrid HSE06 unless a key names another functional. The film is modelled by 6 periodic cells, with no surface, which were chosen from 8 for a low energy and a wide gap. First the learned potential PET-MAD-S 1.6 quenched them from the melt at about 60 K/ps, with springs to keep hot anions from pairing. r²SCAN then aged each by keeping whichever of over 100 local disturbances lowered it, and r²SCAN+rVV10 relaxed it to zero stress. Plain r²SCAN then relaxed its atoms once more. Each site is a random Al atom of a cell. The film only relaxes about the defect, and isn't melted or annealed with it, so an impurity that was there during growth may be bonded otherwise. Our plane-wave PAW DFT code relaxed each charge at fixed volume and spin, first in r²SCAN (500 eV) from distorted starts and from the neighbouring charges' structures, and then in HSE06 (450 eV) from the best of those, at the k-point (¼, ¼, ¼), with Γ too for the band edges. Spin–orbit coupling and zero-point motion are left out. Charged cells have Kumagai and Oba's correction, and vertical levels that of Gake et al., both in our own code, with the film's dielectric constants from perturbation theory in r²SCAN, at Γ in one to three of its cells.", "known_error": "In our tests, mostly on vacancies, H and main-group guests in oxides and nitrides, a site's thermodynamic level in HSE06 moved by 0.05 eV in VASP at the same structures (root mean square), by 0.2 in a cell four times as large, and by 0.2 with 60% more starts, which moved a mean of six sites by 0.1. Most hardly moved, and a few by 1 eV or more. Those starts moved HSE06's vertical levels by 0.4 eV, and formation energies in both HSE06 and r²SCAN by 0.2, apart from two sites in Si₃N₄. Where we compared them, HSE06's gaps of such cells lay from about 1.5 eV under measured ones (SiO₂ and AlN) to about 1 over (Nb₂O₅), so whether a level near an edge is in a real film's gap isn't settled.", "check_against_measurements": "In HSE06, eleven vertical levels in amorphous oxides were 0.9 eV from measured absorption, photoemission and detrapping energies (root mean square), which misses our bar of 0.6, though an absorption also has the attraction that these leave out. The error in a change was 1.2 eV, against 2.1 for predicting none. HSE06's thermodynamic levels in two silicate glasses failed against redox potentials in melts: under 80% of pairs were in order, and changes were worse than predicting none. A melt compensates each charge and these cells don't, and the errors follow the defect's charge, by about 1 eV for each unit.", "definitions": "A level is the Fermi level at which two relaxed charges are equal in energy, whatever barrier lies between them. A vertical level keeps the atoms of its first charge, and has no attraction between electron and hole. Each method's edges are its own highest filled and lowest empty levels of the same cell with nothing added. They can be tail states, and they and the film's own traps can lie on the miscoordinated atoms that a fast quench leaves. U is the level at which a charge gains an electron less that at which it loses one. It is given only at sites where every carrier is on or beside the defect, and the spin on the La changes in both steps with no bond between anions made or broken, so its mean needn't be the difference of the mean levels. A carrier counts as spread if under about half of it lies in a sphere of 15 atoms' volume. So small a cell can't hold a shallow, hydrogen-like state. A state with no unpaired electron is spin-restricted. Each method has its own state of each charge, which is the lowest that it found, except that one with a spread carrier has to be 0.7 eV lower to count, and one with a carrier trapped elsewhere 0.5 eV. Charges that weren't tried can be lower, as the film itself can trap further carriers. A bond is any contact within 0.45 Å of the covalent radii's sum that no third atom bridges at over 80°. Formation energies have the Fermi level at the method's own valence edge, and exchange atoms with double hcp La and fcc Al. They leave out what the glass itself gained, where undoing the defect shows a gain. If the La held all the change, its formal valence would be the charge plus 3. An atom's spin or share is that in its Voronoi cell.", "charges_tried": ["+1", "0", "−1"], "site": "2 of 6", "place_angstrom": [4.31, 8.61, 8.99], "bonds_of_the_Al_that_was_there_in_r2scan": "O at 1.81, O at 1.83, O at 1.88, O at 1.92, O at 2.06 Å", "the_host_cells_atoms_by_number_of_bonds_in_r2scan": {"Al": {"4": 15, "5": 23, "6": 6}, "O": {"3": 53, "4": 13}}, "structure_before_relaxing_made_from_the_r2scan_host": {"lattice_angstrom": [[10.613, 0.201, -0.081], [0.205, 10.437, 0.081], [-0.082, 0.079, 10.507]], "positions_angstrom": {"Al1": [0.09, 1.56, 0.84], "Al2": [10.36, 4.73, 2.03], "Al3": [6.08, 9.12, 5.41], "Al4": [9.08, 7.19, 0.72], "Al5": [10.92, 10.19, 6.19], "Al6": [1.1, 4.56, 4.69], "Al7": [6.62, 8.23, 0.24], "Al8": [9.06, 8.56, 5.36], "Al9": [1.17, 6.33, 0.69], "Al10": [4.14, 3.89, 6.07], "Al11": [7.08, 5.2, 1.77], "Al12": [8.58, 2.74, 2.85], "Al13": [2.58, 0.48, 10.49], "Al14": [9.51, 4.34, 10.03], "Al15": [2.22, 7.5, 3.26], "Al16": [2.23, 0.08, 2.8], "Al17": [2.49, 2.92, 2.47], "Al18": [5.13, 1.25, 6.06], "Al19": [7.21, 7.86, 8.08], "Al20": [0.53, 5.56, 7.91], "Al21": [8.42, 10.6, 7.16], "Al22": [1.73, 3.21, 9.79], "Al23": [7.7, 0.56, 4.2], "Al24": [4.94, 3.39, 0.65], "Al25": [4.23, 6.46, 1.15], "Al26": [4.42, 6.78, 4.52], "Al27": [8.57, 10.39, 1.24], "Al28": [3.4, 0.84, 7.99], "Al29": [3.11, 9.39, 5.75], "Al30": [7.22, 7.48, 3.51], "Al31": [3.38, 5.25, 9.05], "Al32": [5.32, 0.55, 1.58], "Al33": [9.28, 2.84, 5.79], "Al34": [1.35, 7.0, 5.89], "Al35": [0.6, 8.96, 0.97], "Al36": [8.89, 1.88, 8.99], "Al37": [0.77, 8.59, 8.83], "Al38": [8.07, 4.79, 7.88], "Al39": [5.87, 0.5, 9.29], "Al40": [1.98, 2.05, 5.36], "Al41": [5.67, 2.74, 3.42], "Al42": [5.21, 6.2, 7.2], "Al43": [8.29, 5.3, 4.63], "O44": [8.32, 8.74, 7.01], "O45": [2.55, 9.13, 3.89], "O46": [5.61, 7.96, 4.1], "O47": [4.9, 7.86, 0.37], "O48": [7.68, 9.16, 4.2], "O49": [2.32, 1.61, 3.64], "O50": [1.3, 4.11, 2.92], "O51": [4.42, 4.56, 7.69], "O52": [2.65, 3.84, 5.13], "O53": [8.09, 3.51, 9.12], "O54": [4.93, 5.49, 5.53], "O55": [3.56, 0.18, 1.6], "O56": [6.92, 5.65, 3.52], "O57": [7.93, 7.68, 9.81], "O58": [6.89, 6.04, 7.9], "O59": [4.64, 10.19, 5.4], "O60": [0.76, 0.08, 1.77], "O61": [8.58, 7.0, 4.72], "O62": [9.1, 1.82, 7.19], "O63": [3.36, 1.94, 6.51], "O64": [9.35, 4.43, 3.54], "O65": [6.83, 9.94, 0.89], "O66": [7.57, 0.63, 8.7], "O67": [8.4, 4.39, 6.17], "O68": [5.33, 2.82, 5.15], "O69": [6.1, 9.01, 8.99], "O70": [10.71, 7.76, 10.08], "O71": [4.14, 6.87, 8.51], "O72": [3.13, 7.54, 5.64], "O73": [3.75, 6.57, 2.88], "O74": [10.49, 2.8, 9.6], "O75": [10.85, 8.54, 5.49], "O76": [1.85, 2.16, 0.93], "O77": [9.48, 8.92, 1.32], "O78": [8.15, 2.31, 4.53], "O79": [1.4, 6.33, 4.22], "O80": [1.78, 4.55, 8.55], "O81": [2.77, 6.14, 10.64], "O82": [0.5, 5.4, 6.19], "O83": [0.35, 2.83, 5.37], "O84": [1.73, 7.82, 1.67], "O85": [5.88, 7.9, 6.69], "O86": [1.59, 0.27, 5.76], "O87": [7.36, 7.29, 1.71], "O88": [10.36, 6.49, 1.81], "O89": [0.6, 4.6, 0.35], "O90": [8.48, 0.91, 2.59], "O91": [5.16, 1.19, 7.84], "O92": [9.6, 5.42, 8.55], "O93": [9.32, 0.88, 0.03], "O94": [9.36, 10.47, 5.44], "O95": [4.26, 3.12, 2.33], "O96": [1.21, 7.22, 7.77], "O97": [6.96, 3.41, 2.33], "O98": [9.81, 3.02, 1.61], "O99": [6.74, 0.37, 5.86], "O100": [2.28, 1.61, 9.1], "O101": [5.49, 5.13, 0.93], "O102": [5.94, 1.0, 3.18], "O103": [5.6, 1.76, 0.26], "O104": [8.56, 5.19, 0.74], "O105": [3.3, 9.5, 7.62], "O106": [3.5, 3.78, 10.14], "O107": [4.25, 10.33, 9.73], "O108": [1.6, 9.6, 10.1], "O109": [10.49, 9.99, 7.86], "La110": [4.31, 8.61, 8.99]}}, "gap_in_hse06_ev": 5.55, "gap_in_r2scan_ev": 4.45, "levels": [{"charges": "+1/0", "above_valence_edge_in_hse06_ev": 0.35, "below_conduction_edge_in_hse06_ev": 5.2, "above_valence_edge_in_r2scan_ev": -0.37, "notes_on_hse06": ["Here the spin changes on the atoms beside the La, and hardly on the La itself."]}, {"charges": "0/−1", "above_valence_edge_in_hse06_ev": 6.1, "below_conduction_edge_in_hse06_ev": -0.55, "above_valence_edge_in_r2scan_ev": 5.16, "notes_on_hse06": ["Here it lies above the conduction edge, so charge −1 is at best metastable."]}], "vertical_levels": [{"from_charge": "+1", "to_charge": "0", "above_valence_edge_in_hse06_ev": 2.23, "below_conduction_edge_in_hse06_ev": 3.33}, {"from_charge": "−1", "to_charge": "0", "above_valence_edge_in_hse06_ev": 4.12, "below_conduction_edge_in_hse06_ev": 1.43}], "states_in_hse06": [{"charge": "+1", "unpaired_electrons": 1, "carriers": "on or beside the defect", "lowest_of_the_charges_tried_at_fermi_levels": "below 0.35 eV", "formation_energy_in_r2scan_ev": -0.74, "correction_included_in_hse06_ev": 0.53, "bonds_of_the_added_La": "O at 2.19, O at 2.37, O at 2.39, O at 2.50, O at 2.60, O at 2.70, O at 2.73, O at 2.83, O at 2.91 Å", "atoms_with_most_spin": [{"atom": "O105", "spin": 0.61, "from_the_added_atom_angstrom": 2.6, "bonds": "Al at 1.88, Al at 1.92, La at 2.60 Å"}, {"atom": "O86", "spin": 0.35, "from_the_added_atom_angstrom": 4.7, "bonds": "Al at 1.73, Al at 1.90, Al at 1.91 Å"}], "other_minima": [{"uncorrected_energy_over_this_in_hse06_ev": -0.5, "unpaired_electrons": 1, "carriers": "some trapped elsewhere in the film"}, {"uncorrected_energy_over_this_in_hse06_ev": -0.44, "unpaired_electrons": 1, "carriers": "some trapped elsewhere in the film"}], "unpaired_electrons_tried_in_either_method": [1], "starts": {"HSE06": 4, "r²SCAN": 10}, "largest_force_ev_per_angstrom": 0.027, "relaxed_positions_of_atoms_that_moved_over_0.15_angstrom": {"Al3": [6.09, 9.05, 5.83], "Al13": [2.5, 0.64, 10.44], "Al19": [7.08, 7.87, 8.21], "Al25": [4.28, 6.35, 1.28], "Al26": [4.45, 6.86, 4.65], "Al28": [3.32, 1.07, 7.96], "Al29": [3.02, 9.47, 5.56], "Al31": [3.6, 4.75, 8.93], "Al37": [0.56, 8.56, 8.85], "Al42": [5.34, 5.95, 7.27], "O44": [7.91, 8.76, 6.83], "O46": [5.8, 7.94, 4.44], "O47": [4.99, 7.8, 0.68], "O48": [7.92, 9.15, 3.96], "O51": [4.61, 4.16, 7.6], "O58": [7.04, 6.07, 7.76], "O65": [6.85, 9.87, 1.08], "O69": [6.11, 9.1, 9.2], "O71": [4.46, 6.23, 8.76], "O73": [3.81, 6.64, 3.01], "O82": [0.65, 5.44, 6.24], "O85": [5.51, 7.86, 7.08], "O86": [1.44, 0.34, 5.7], "O96": [1.33, 7.27, 7.87], "O100": [2.11, 1.73, 9.03], "O105": [2.73, 9.9, 7.37], "O106": [3.54, 3.62, 10.24], "O107": [4.12, 10.57, 9.59], "O109": [10.19, 9.87, 7.88], "La110": [3.75, 8.28, 9.13]}}, {"charge": "0", "unpaired_electrons": 0, "lowest_of_the_charges_tried_at_fermi_levels": "above 0.35 eV", "formation_energy_in_r2scan_ev": -1.11, "bonds_of_the_added_La": "O at 2.22, O at 2.37, O at 2.38, O at 2.46, O at 2.50, O at 2.73, O at 2.73, O at 2.89, O at 2.91 Å", "unpaired_electrons_tried_in_either_method": [0], "starts": {"HSE06": 3, "r²SCAN": 10}, "largest_force_ev_per_angstrom": 0.022, "relaxed_positions_of_atoms_that_moved_over_0.15_angstrom": {"Al3": [6.04, 9.06, 5.82], "Al10": [4.12, 3.8, 5.95], "Al13": [2.53, 0.64, 10.48], "Al19": [7.09, 7.86, 8.21], "Al20": [0.68, 5.56, 7.97], "Al25": [4.28, 6.36, 1.29], "Al26": [4.44, 6.86, 4.68], "Al28": [3.28, 0.93, 7.94], "Al29": [2.95, 9.51, 5.67], "Al31": [3.61, 4.73, 8.92], "Al37": [0.61, 8.6, 8.84], "Al38": [8.21, 4.8, 7.82], "Al42": [5.35, 5.93, 7.27], "O44": [7.94, 8.76, 6.86], "O46": [5.79, 7.94, 4.44], "O47": [5.01, 7.8, 0.71], "O48": [7.92, 9.15, 3.96], "O51": [4.63, 4.13, 7.59], "O58": [7.05, 6.05, 7.77], "O65": [6.86, 9.87, 1.08], "O66": [7.47, 0.72, 8.63], "O69": [6.13, 9.09, 9.19], "O71": [4.46, 6.22, 8.75], "O73": [3.81, 6.63, 3.03], "O81": [2.8, 6.16, 10.79], "O82": [0.64, 5.44, 6.26], "O85": [5.53, 7.85, 7.07], "O86": [1.36, 0.38, 5.55], "O96": [1.32, 7.26, 7.88], "O100": [2.14, 1.69, 9.04], "O105": [2.84, 9.76, 7.47], "O106": [3.55, 3.62, 10.24], "O107": [4.17, 10.56, 9.69], "O109": [10.23, 9.9, 7.88], "La110": [3.76, 8.29, 9.09]}}, {"charge": "−1", "unpaired_electrons": 1, "carriers": "on or beside the defect", "formation_energy_in_r2scan_ev": 4.05, "correction_included_in_hse06_ev": -0.08, "bonds_of_the_added_La": "O at 2.23, O at 2.37, O at 2.39, O at 2.46, O at 2.61, O at 2.72, O at 2.92, Al at 2.95 Å", "atoms_with_most_spin": [{"atom": "Al37", "spin": 0.39, "from_the_added_atom_angstrom": 3.0, "bonds": "O at 1.76, O at 1.80, O at 1.84, O at 2.20, La at 2.95 Å"}, {"atom": "La110", "spin": 0.24}], "other_minima": [{"uncorrected_energy_over_this_in_hse06_ev": 0.24, "unpaired_electrons": 1}], "unpaired_electrons_tried_in_either_method": [1], "starts": {"HSE06": 2, "r²SCAN": 9}, "largest_force_ev_per_angstrom": 0.008, "relaxed_positions_of_atoms_that_moved_over_0.15_angstrom": {"Al10": [4.14, 3.8, 5.95], "Al13": [2.58, 0.77, 10.48], "Al25": [4.28, 6.33, 1.28], "Al31": [3.58, 4.83, 8.83], "Al35": [0.58, 9.1, 1.03], "Al42": [5.35, 6.04, 7.16], "O47": [5.03, 7.78, 0.76], "O51": [4.66, 4.18, 7.58], "O60": [0.64, 0.14, 1.99], "O65": [6.84, 9.88, 1.05], "O69": [6.12, 9.05, 9.15], "O71": [4.28, 6.37, 8.5], "O86": [1.45, 0.32, 5.54], "O87": [7.49, 7.23, 1.77], "O100": [2.25, 1.8, 9.01], "O105": [3.06, 9.78, 7.45], "O107": [4.22, 10.62, 9.72], "O108": [1.43, 10.04, 10.27], "La110": [3.6, 8.36, 9.26]}}]}